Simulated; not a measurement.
{"step": "CpH* → cyclo[CCH2CHCHCH]* + H*", "abbreviations": {"CpH": "cyclopentadiene, C5H6"}, "face": "HfN(100)", "about": "Part of a network of reactions for the thermal atomic layer deposition of HfN on itself. The slab was cut from the crystal at rev-vdW-DF2's lattice (a = 4.529 Å), and is 6.9 Å thick, with its lowest 50% of atoms held and Hf and N outermost. In rev-vdW-DF2 it had the lowest surface energy of 6 endings with the film's own formula, of 6 low-index faces that aren't polar, each in its smallest cell. In rev-vdW-DF2's tests of this slab with Cl, CO and an adatom, a finer k-mesh than the energies' moved an energy of adsorption by up to 0.02 eV (1.1%), a wider cell (where the site was the same) by 0.01 eV (0.6%), and more held layers by 0.07 eV (3.0%), where the percentages are of those energies' mean size. Its low work function can bring the program's warning of density in the vacuum, but 7.5 Å more vacuum moved the energies of NH₃, NH₂ and Br by at most 0.001 eV (0.1% of their binding). Vibrations are taken on a rigid slab, so by the reduced mass the stretch of a bond to one of its N, other than H's, can be a quarter or more too low.", "method": "Plane-wave PAW DFT in our DFT code. rev-vdW-DF2 made the structures and vibrations, from starts that learned potentials proposed, and r²SCAN+rVV10, optB88-vdW and RPBE are single points on those structures. optB88-vdW is close kin to rev-vdW-DF2, so their agreement shows little, and RPBE has no dispersion, so it binds large fragments too weakly. A star marks what is adsorbed. Each fragment is alone in its cell on a clean face, where a film that grows is crowded and rough. Energies are electronic, with no zero-point energy unless they say so. The slab is Hf40N40, with its lowest 40 atoms held, in a cell of 1.03 nm² by 25 Å, with a dipole correction. Its k-mesh is 2×2 shifted for structures and 3×3 for energies, which are extrapolated from a Gaussian smearing of 0.2 eV. Each energy had a search for lower electronic states. rev-vdW-DF2's also tested for a magnet, and the other methods have spin only where it found one. Wavenumbers are with the slab held still, so by the reduced mass the stretch of a bond to one of its atoms is too low, by up to about half where that atom is much the lighter. Reactants and products are each at their lowest found, and apart, from runs that aren't among those timed here. Free molecules and solids were relaxed in rev-vdW-DF2 too, in cells and meshes of their own, and each method has one cutoff for them and the slab. Atoms count as bonded within 1.22 times the sum of their covalent radii plus 0.1 Å, and hollows of different stacking aren't told apart.", "search": "The learned potential PET-MAD began 18 scans and 40 guesses with the bonds half made, and refined the lowest, which it also tried at 24 other places. Another learned potential climbed from 32 copies of the lowest tops. DFT tried 3 of the lowest paths, and a lower one may exist. Moves between sites and conformers are taken to be faster than the step. One calculator jumped between all these structures, which is the likely cause of any warning on its trajectory's energy.", "known_errors": ["Against 15 barriers of small molecules on Ru, Rh, Ir and NiAl, derived from measurements (three are those of functionals that match molecular beams, one of them RPBE), the mean absolute error was 0.41 eV (46% of the mean size) in rev-vdW-DF2, 0.50 (55%) in r²SCAN+rVV10, 0.35 (39%) in optB88-vdW and 0.16 (18%) in RPBE. On average rev-vdW-DF2 put the 7 from the gas 0.56 eV (77%) too low, the 5 splittings on the surface 0.29 eV (31%) too low and the 3 recombinations 0.28 eV (22%) too high. In rev-vdW-DF2, 29 differences between them of over 0.2 eV (0.87 on average) were 58% off, and 86% had the right sign. So rev-vdW-DF2 missed our pass mark (0.2 eV and 25%, with differences under 50% off and 85% right in sign). RPBE met it. Trends between faces are barely tested. No measured case had a halogen, a precursor or a large ligand, or was on Mo or a silicide.", "A random 162 steps were searched again on PET-MAD alone, about three times as hard and from another seed. In rev-vdW-DF2 its top was over 0.1 eV lower (about 14% of a typical barrier) in 24, and that much higher in 11. Only 10 of the lower ones were converged saddles that lead to the products, and those were at most 0.5 eV lower.", "As a test of the program alone, VASP made r²SCAN+rVV10 single points on the same structures for 1099 steps of smaller fragments without spin. Its barriers differed from our DFT code's by a mean 0.004 eV (0.6% of their mean size), and by at most 0.03."], "outcome": "The top is a saddle that was converged on DFT's forces, with a negative curvature along its mode. DFT relaxations from its two sides gave the structures before and after it. Those could stop at 0.05 eV/Å, so either may be a shelf and no true minimum.", "top_above_the_reactants_eV": {"rev-vdW-DF2": 1.67, "r²SCAN+rVV10": 1.83, "optB88-vdW": 1.71, "RPBE": 1.48, "range": "0.35 eV, 21% of their mean size (0.16 eV without RPBE)"}, "top_above_the_free_molecule_eV": {"rev-vdW-DF2": -0.06, "r²SCAN+rVV10": -0.44, "optB88-vdW": -0.22, "RPBE": 0.85, "range": "1.29 eV, 329% of their mean size (0.38 eV without RPBE)", "signs": "differ, but only by RPBE's"}, "reaction_energy_eV": {"rev-vdW-DF2": 0.7, "r²SCAN+rVV10": 0.51, "optB88-vdW": 0.63, "RPBE": 0.65, "range": "0.19 eV, 31% of their mean size (0.19 eV without RPBE)", "signs": "agree"}, "rates": {"about": "By transition-state theory, at kT/h over the highest in free energy of the top and the two sides, with no tunnelling, diffusion or count of equivalent paths. Where two fragments meet, a constant is per site, and is to be multiplied by both coverages. The adsorbate's atoms vibrate harmonically on a rigid slab, with imaginary modes and those under 50 cm⁻¹ raised to that, which understates the entropy of what is loosely bound.", "°C": [200, 300, 400], "forward": {"rev-vdW-DF2_zero_point_change_to_the_top_eV": -0.16, "rev-vdW-DF2_prefactor_over_the_top_at_300_°C_per_s": "7.6e+13", "log10_rate_constant_per_s": {"rev-vdW-DF2": [-2.3, 0.6, 2.7], "r²SCAN+rVV10": [-4.0, -0.8, 1.5], "optB88-vdW": [-2.7, 0.3, 2.4], "RPBE": [-0.3, 2.3, 4.1], "range": [3.7, 3.1, 2.6], "range_without_RPBE": [1.7, 1.4, 1.2]}}, "backward": {"rev-vdW-DF2_zero_point_change_to_the_top_eV": 0.0, "rev-vdW-DF2_prefactor_over_the_top_at_300_°C_per_s": "7.8e+13", "log10_rate_constant_per_s": {"rev-vdW-DF2": [3.5, 5.4, 6.7], "r²SCAN+rVV10": [-0.1, 2.4, 4.1], "optB88-vdW": [2.4, 4.4, 5.9], "RPBE": [5.0, 6.6, 7.8], "range": [5.1, 4.2, 3.7], "range_without_RPBE": [3.6, 3.0, 2.6]}}, "from_the_gas": {"about": "Of an ideal gas that is trapped at every collision, and then either leaves or takes this step, on 15 sites a nm².", "collisions_per_site_and_s_at_10_Pa": [9900.0, 9000.0, 8300.0], "log10_chance_per_collision": {"rev-vdW-DF2": [-2.0, -2.2, -2.3], "r²SCAN+rVV10": [0.0, 0.0, -0.1], "optB88-vdW": [-0.4, -0.8, -1.1], "RPBE": [-11.6, -10.2, -9.1], "range": [11.6, 10.2, 9.0], "range_without_RPBE": [2.0, 2.2, 2.2]}}}, "in_rev-vdW-DF2": {"apart": {"CpH*": "C to 1 Hf (×4); H to 1 Hf", "cyclo[CCH2CHCHCH]*": "C to 2 Hf (×2); C to 1 Hf (×2)", "H*": "H to 1 Hf"}, "along_the_path": {"before": {"eV_against_the_top_on_the_structures_mesh": -1.69, "parting_C5–H6_Å": 1.1, "bonded": "C to 1 Hf (×4); H to 1 Hf"}, "top": {"eV_against_the_top_on_the_structures_mesh": 0.0, "parting_C5–H6_Å": 1.75, "bonded": "C to 1 Hf; C to 2 Hf; H to 1 Hf"}, "after": {"eV_against_the_top_on_the_structures_mesh": -0.62, "parting_C5–H6_Å": 3.19, "bonded": "C to 1 Hf; C to 2 Hf; H to 2 Hf"}}, "at_the_top": {"bonds_to_the_slab_Å": {"C3–Hf(s)": [2.54], "C5–Hf(s)": [2.29, 2.58], "H6–Hf(s)": [1.95]}, "own_bonds_Å": {"C1–C3": 1.47, "C3–C5": 1.41, "C5–C7": 1.54, "C1–C10": 1.35, "C7–C10": 1.51}, "bader_charge_e": -1.06, "bader_charges_e": {"C1": -0.04, "C3": -0.24, "C5": -0.37, "C7": 0.0, "C10": -0.07}, "work_function_eV": {"clean": 2.87, "with_it": 3.23}, "d_band_centre_of_the_bonded_atoms_when_clean_eV": 1.44, "largest_move_of_a_slab_atom_Å": 0.35, "wavenumbers_cm-1": "683i 59 70 139 178 210 248 393 496 542 648 676 768 795 864 898 915 939 1003 1076 1092 1132 1196 1310 1325 1353 1370 1553 2785 2955 3005 3090 3121", "structure_Å": "C1 0.00 0.00 3.65; H2 -0.54 0.77 4.21; C3 -0.54 -0.71 2.49; H4 -1.61 -0.72 2.26; C5 0.39 -1.66 2.00; H6 -0.12 -3.33 1.97; C7 1.62 -1.50 2.91; H8 1.88 -2.46 3.39; H9 2.51 -1.20 2.32; C10 1.25 -0.44 3.92; H11 1.90 -0.12 4.73; Hf(s) -0.28 -0.12 0.03; Hf(s) 0.63 -3.04 0.19"}}, "notes": ["No barrier was sought between the gas and its adsorbed state."], "run_times": ["a search for a fragment's poses with the learned potential PET-MAD (91 atoms): 639 s on 16 vCPUs (Intel Xeon).", "a search for a step's saddles with the learned potential PET-MAD (91 atoms): 560 s on 16 vCPUs (AMD EPYC).", "rev-vdW-DF2 search for a saddle and its ends in our DFT code, with the learned potential PET-MAD choosing the steps (91 atoms): 2,247 s on 16 vCPUs (Intel Xeon).", "rev-vdW-DF2 relaxation of a slab in our DFT code (80 atoms): 41 s on 16 vCPUs (AMD EPYC).", "rev-vdW-DF2 single point on a slab in our DFT code, with a search for lower electronic states, 3 runs (80 to 91 atoms): 50 to 641 s each on 16 vCPUs (AMD EPYC, Intel Xeon).", "r²SCAN+rVV10 single point on a slab in our DFT code, with a search for lower electronic states, 2 runs (80 to 91 atoms): 185 to 576 s each on 16 vCPUs (AMD EPYC, Intel Xeon).", "optB88-vdW single point on a slab in our DFT code, with a search for lower electronic states, 2 runs (80 to 91 atoms): 68 to 176 s each on 16 vCPUs (AMD EPYC, Intel Xeon).", "RPBE single point on a slab in our DFT code, with a search for lower electronic states, 2 runs (80 to 91 atoms): 60 to 172 s each on 16 vCPUs (AMD EPYC, Intel Xeon).", "searches for saddles and their ends with a learned potential, and not DFT (91 atoms): 19 s on one shared H100.", "rev-vdW-DF2 force constants of an adsorbate by finite differences in our DFT code, 2 runs (91 atoms): 646 to 1,073 s each on 16 vCPUs (AMD EPYC, Intel Xeon)."]}